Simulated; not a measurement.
{"formula": "ScRhAu2", "space_group": "I-4m2", "property": "optical response and colour of a metal", "method": {"name": "r²SCAN", "program": "dft", "known_error": "In our tests on 21 metals, its reflectance near 633 nm missed the measured one by 4 percentage points in the median, but by 19 to 28 in copper, TiN and AuAl₂, and in an earlier test by 38 in VN."}, "notes": ["The spectrum is that of independent particles, without local fields or spin–orbit coupling. The free electrons' damping isn't calculated, but taken as 0.1 eV. The transitions between bands are smeared by 0.1 eV, and their lifetimes, which would smooth peaks and dips, are left out.", "A reflectance is a flat surface's at normal incidence, and the colour is that of its mirror reflection in daylight. They and ε are means over polarisations. The film is free-standing and has that mean ε, and the sunlight is AM1.5G. The sphere is far smaller than the wavelength, and a value for a range is a mean over photon energy. The dip is the lowest clear local minimum from 390 to 750 nm, and its place is only rough.", "r²SCAN puts the filled d bands of Au too high, so any transitions from them begin too low, in a true metal by some tenths of an eV.", "The lowest plasmon is taken as the first energy at which ε₁ rises through zero with an ε₂ under 2, or under 5 if that zero is sharp. The strongest peak of energy loss can lie far higher. Over 8 eV ε₁ often grazes zero, so the plasmon can be many eV wide, and another zero could have counted. Its energy hasn't been tested against measurement."], "values": {"unscreened_plasma_energy_of_free_electrons_eV": 4.35, "least_unscreened_plasma_energy_over_polarisations_eV": 3.81, "polarisation_of_plasmon_and_onset": "along c", "lowest_plasmon_eV": 10.68, "interband_onset_eV": null, "reflectance_percent": {"450 nm": 59, "550 nm": 52, "633 nm": 57, "650 nm": 57}, "permittivity_at_633_nm": {"ε1": 4.4, "ε2": 26}, "dip_in_reflectance": {"wavelength_nm": 520, "reflectance_percent": 47}, "interband_ε2": {"0.5 eV": 4.8, "0.75 eV": 12, "1 eV": 19, "1.25 eV": 25, "1.5 eV": 29, "2 eV": 26, "3 eV": 14, "5 eV": 6.9}, "colour_CIELAB": {"L*": 78, "a*": 7, "b*": -3, "C*": 8}, "sunlight_absorbed_by_an_opaque_piece_percent": 45, "daylight_through_a_10_nm_film_percent": 21, "width_of_hyperbolic_range_eV": 0.0, "absorption_of_a_small_sphere_in_water_um2_per_um3": {"400 to 700 nm": 12, "700 to 1350 nm": 3.4}, "mean_interband_ε2_from_800_to_2500_nm": 19}, "structure": {"cell": {"a": 4.076, "c": 8.055}, "sites": [["Sc", "2a", 0, 0, 0], ["Rh", "2c", 0, 0.5, 0.25], ["Au", "2b", 0, 0, 0.5], ["Au", "2d", 0, 0.5, 0.75]], "relaxed_in": "r²SCAN", "starting_structure": "a calculated one from the Alexandria database"}, "ground_state": {"method": "r²SCAN", "program": "dft", "energy_above_hull_meV_per_atom": 55, "magnetic_order": "none"}, "notes_on_the_results": {"notes": ["The free electrons' plasma energy is 4.35 eV (3.8 across c and 5.3 along c). The plasmon is given for light polarised along c, where the crystal conducts best. That polarisation's ε₁ first rises through zero at 0.79 eV, but with an ε₂ of 24 that is too damped to count as a plasmon. The lowest zero that is sharp, or has little loss, is the plasmon at 10.68 eV.", "Up to 8 eV, the mean ε₂ of the transitions between bands has local peaks of 32 at 1.6 eV and 26 at 2.6 eV. For light polarised along c, the ε₂ of the transitions between bands is already over 1 at 0.3 eV, the lowest energy that is looked at, so no onset is given. A clear window, in which it stays under 1 just above the plasmon, is looked for only where the plasmon lies under 5 eV.", "At 633 nm, by axis, ε is 8.6 + 29i across c and −4.2 + 21i along c.", "Between 0.5 and 5 eV, a small sphere of it in water absorbs with its most prominent peak at 2.32 eV, where its cross-section for each volume is 13 μm² per μm³ and ε is 2.7 + 12i for the polarisation that absorbs most. By 5 eV that cross-section has risen further, to 70. The sphere's plasmon needs ε₁ near −3.5 and a small ε₂.", "From 1.32 eV to 2.25 eV, ε₁ is negative for one polarisation and positive for another, and that is the widest of several such stretches. But to count as hyperbolic it has to be larger in size than ε₂ in both, and no such range is 0.05 eV wide. Within that stretch it comes nearest at 1.76 eV, where ε is 11 + 30i across c and −5.5 + 26i along c.", "The remaining notes are on the crystal's structure and ground state.", "The crystal lies 55 meV per atom above another structure of this formula, one from OQMD in space group P4/mmm."]}, "run_times": {"this_property": ["r²SCAN single point with independent-particle optics (4 atoms, 864 k-points, 65 bands, k·p interpolation between the k-points): 73 s on 4 vCPUs (Intel Xeon)."]}}